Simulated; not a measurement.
{"formula": "Pb2AcUS6", "space_group": "R3", "property": "electric field gradients and quadrupole couplings", "method": {"name": "r²SCAN+rVV10", "program": "dft", "known_error": "In our tests on 74 crystals, none a known magnet or with a U, 83 quadrupole couplings lay typically 10% from the measured ones, but small ones can be far off, and in four salts with nearly degenerate d orbitals Fe's Mössbauer splittings were mostly 1.6 to 3 times too large."}, "notes": ["The gradients are for atoms at rest. Vzz is the tensor's principal value of largest size. A coupling is the size of eQVzz/h, for the isotope's tabulated quadrupole moment Q (Stone, IAEA, INDC(NDS)-0833, 2021). A site's number counts its element's sites in the structure's order.", "Spin–orbit coupling is left out, which can move the gradients at and beside Pb and U. In our tests it moved some heavy elements' by next to nothing, and Bi's in Bi₂Se₃ by over half.", "The gradients are those of the magnetic state, whose order, uneven filling of the orbitals or slight distortion can give a site a gradient or an asymmetry that the structure's symmetry forbids. Where it makes a site's atoms differ, the largest is given. An NQR line leaves out the hyperfine field of that order, which would split it.", "The remaining notes are on the crystal's structure and ground state.", "A partly filled 5f shell has several states in r²SCAN, and a calculation can end in one that is up to 0.1 eV per atom above the lowest, with another gap and another ranking of the magnetic orders.", "The ground state's moments on uranium are the spins alone, without the orbital moments that spin–orbit coupling brings. The real moments on uranium, and their order, may be quite different, or they may vanish.", "r²SCAN puts the filled 5f levels of uranium too high and the empty ones too low, so the real gap may be much wider than r²SCAN's.", "With spin–orbit coupling a gap in r²SCAN+rVV10 is usually too narrow, so it needn't be nearer the real one than the gap without.", "r²SCAN+rVV10 can choose the wrong magnetic order, or give one to a crystal that really has none."], "values": {"sites": {"Pb1": {"Vzz_1e21_V_per_m2": -0.97, "asymmetry": 0.01}, "Pb2": {"Vzz_1e21_V_per_m2": 2.41, "asymmetry": 0.0}, "Ac": {"Vzz_1e21_V_per_m2": 12.6, "asymmetry": 0.0}, "U": {"Vzz_1e21_V_per_m2": null}, "S1": {"Vzz_1e21_V_per_m2": 3.09, "asymmetry": 0.78, "Vzz_axis": "at 86° to its shortest bond (to U)", "isotope": "33S", "quadrupole_coupling_size_MHz": 5.19, "highest_NQR_line_MHz": 2.85}, "S2": {"Vzz_1e21_V_per_m2": 4.06, "asymmetry": 0.51, "Vzz_axis": "at 78° to its shortest bond (to U)", "isotope": "33S", "quadrupole_coupling_size_MHz": 6.81, "highest_NQR_line_MHz": 3.55}}}, "structure": {"cell": {"a": 7.315, "c": 18.573}, "sites": [["Pb", "3a", 0, 0, 0], ["Pb", "3a", 0, 0, 0.4922], ["Ac", "3a", 0, 0, 0.2078], ["U", "3a", 0, 0, 0.6986], ["S", "9b", 0.0038, 0.3844, 0.437], ["S", "9b", 0.0568, 0.6708, 0.2749]], "relaxed_in": "r²SCAN+rVV10", "starting_structure": "a calculated one from the Alexandria database"}, "ground_state": {"method": "r²SCAN+rVV10", "program": "dft", "energy_above_hull_meV_per_atom": 95, "magnetic_order": "antiferromagnetic"}, "notes_on_the_results": {"notes": ["In 10²¹ V/m², Vzz comes out as +3.57 (asymmetry 0.00) at U. That isn't given as a value, since the f shell may be partly filled, and this calculation can't be relied on for which of its orbitals are filled.", "By Löwdin's projections, S1's p orbital along the axis of Vzz holds 1.50 electrons, and the two across it 1.55 each on average; S2's p orbital along the axis of Vzz holds 1.48 electrons, and the two across it 1.55 each on average. These counts move charge from anions to cations, so they compare only between sites with like neighbours, and to about 0.03 electron. In our tests an imbalance of under 0.2 electron followed the gradient poorly.", "We haven't compared a gradient at Pb1, Pb2 and Ac with measurement, so the known error doesn't cover it.", "The remaining notes are on the crystal's structure and ground state.", "The spins lie 7.3 Å or more apart and hardly couple, so they would be paramagnetic at all but the lowest temperatures."]}, "run_times": {"this_property": ["r²SCAN+rVV10 single point with electric field gradients (20 atoms, 100 k-points, spin-polarised): 3.9 min on 16 vCPUs (Intel Xeon).", "r²SCAN+rVV10 single point (20 atoms, 100 k-points, spin-polarised): 3.7 min on 16 vCPUs (Intel Xeon).", "Together these used 2.0 vCPU-hours."]}}